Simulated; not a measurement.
{"property": "core-level binding energies and their shifts (XPS)", "surface": "β-Si₃N₄(0001) with 6.0 NH₂ and 6.0 NH per nm²", "species": "What this step leaves on the surface.", "step": "First ligand exchange, on β-Si₃N₄(0001) with 6.0 NH₂ and 6.0 NH per nm²: SiH(NMe₂)₃ binds at N–H and loses H as H₂", "equation": "N–H* + SiH(NMe₂)₃ → N–Si(NMe₂)₃* + H₂", "notation": "A star marks what is bound to the surface. NMe₂ is dimethylamido.", "molecules": ["SiH(NMe₂)₃, tris(dimethylamino)silane (3DMAS)", "H₂, hydrogen"], "structure_from": "r²SCAN+rVV10 in our DFT code relaxed it, after a search with a learned potential. In that functional the step's energy is -0.71 eV, where a negative one is downhill. That doesn't show that the step occurs, and the product may have lower forms.", "series": ["Core levels after a step on several surfaces: SiH(NMe₂)₃ binds at X–H and loses H as H₂, changing the surface", "Core levels after a step on β-Si₃N₄(0001) with 6.0 NH₂ and 6.0 NH per nm²: a precursor of Si binds at N–H and loses H as H₂, changing the rest of the precursor", "Core levels after a step on β-Si₃N₄(0001) with 6.0 NH₂ and 6.0 NH per nm²: SiH(NMe₂)₃ binds at N–H and loses L as HL, changing which ligand L reacts"], "slab": "The slab was cut from the bulk crystal, with five atomic planes. Its lowest layers are held at the bulk's places, and their cut bonds are capped with H. Its top was annealed with the learned potential PET-MAD-S 1.6, and r²SCAN+rVV10 then chose among several forms. Here its cell has 46 Si, 72 N, 62 H and 6 C in all, on 1.50 nm², which makes 0.67 of the added species per nm². The crystal's own narrow channels run straight through the slab, to its held back.", "definition": "A binding energy is the energy that takes one electron out of that atom's core shell, with the other electrons relaxed and the nuclei held, as in the main line of an X-ray photoelectron spectrum (XPS). It counts from the clean face's vacuum level, with the substrate's own lines held where they are on the clean face, as spectra are aligned in practice. A measured spectrum counts from the sample's Fermi level, and so lies several eV lower, so it's the distances between the lines here, the substrate's included, that compare with one. A shift is this line less the other, so that a positive one is a higher binding energy. Its initial-state part is the change in the depth of the shell's Kohn–Sham level without a hole, and its final-state part is the rest, which is negative where the hole is better screened. Satellites, multiplets and vibrations are left out.", "method": "Plane-wave PAW DFT in VASP 6.6.1, in r²SCAN, HSE06 and PBEsol, all on that one structure, with a cutoff of 450 eV, real-space projectors, Gaussian smearing of 0.05 eV, the Γ point, and the Coulomb kernel cut off across the vacuum. The PAW files are Si_GW, N_GW, H and C. Each energy is the difference of two self-consistent total energies, with and without the hole (ΔSCF). The hole is spherical and has no spin, and the rest of the core is frozen. The runs have no spin. The electron leaves the slab. Our own classical correction turns the thin slab, with a hole in every cell, into a thick solid with one hole. It treats the hole as a charge in a layered dielectric (after Komsa and Pasquarello, Phys. Rev. Lett. 110, 095505, 2013), whose permittivity is the slab's own answer to a field in r²SCAN. With a hole the bands' fillings are held, with few or no empty bands, so VASP's warnings of too few bands and of their order are expected. The energy is minimised until a step gains under 3 meV, or for at most 16 steps (twice, if those still gain over 30), in PBEsol from the ground state's orbitals, and then in each other functional from the last one's. That aims at the state which grows out of the ground state, though where the hole pulls an empty level down, electrons can drift into it. Charges are Bader's, from critic2, and count the hole's own. They're only a rough guide to a shift, since a hole makes its atom's basin swell, and the border between two atoms of one element moves easily. So a species' gain of Bader electrons overstates what the hole draws from the slab, most of all where its atom is bonded to the surface. A bond here is a distance within about 0.4 Å of the sum of two covalent radii. For H that is 0.3 Å, so a line's fragment may be named without an H that bridges to the surface.", "scale": "The calculation gives only differences, so each functional is made to match one measured line of each element, which no shift depends on: Si 2p3/2 at 107.1 eV in SiH4 gas (our estimate from the 107.3 eV that Ozaki et al., 2016 give for Si 2p, which we take for the doublet's centre); N 1s at 405.52 eV in NH3 gas (as given by Jana and Herbert, 2023); C 1s at 290.84 eV in CH4 gas (as given by Wang and Chong, 2025).", "known_errors": "Our lab check was on OH, water and small molecules on oxides, half of them on TiO₂. r²SCAN missed 14 measured shifts between two lines of one element in one sample by 0.30 eV on average, or 11% of their mean size (HSE06 by 0.31 eV and PBEsol by 0.29 eV), and by 1.1 at most, and had the right sign in 14 of the 14 of 0.2 eV or more. It missed 4 distances between lines of unlike elements by 0.34 eV on average, or 0.16% (HSE06 by 0.26 eV and PBEsol by 0.53 eV), and by 0.5 at most. That met our own marks. It had no case like this one, with such a species on this sort of substrate, so these values' errors may be larger. On the molecules by which we chose the PAW files, r²SCAN's shifts differed on average from those of all-electron PySCF, whose whole core relaxes, by 0.18 eV for Si (7%; 6 molecules; 0.11 eV in the final-state part alone), 0.04 eV for N (1%; 8 molecules; 0.02 eV in the final-state part alone) and 0.05 eV for C (1%; 10 molecules; 0.03 eV in the final-state part alone). In tests on a few insulators and semiconductors, a line moved by 0.03 eV on average and 0.16 at most with the holes twice as far apart, at the same coverage (21 holes, in PBEsol); by 0.03 eV on average and 0.10 at most with a thicker slab (9 holes, in PBEsol); by 0.01 eV on average and 0.08 at most with a finer k-mesh (15 holes, in PBEsol); by 0.03 eV on average and 0.13 at most with a cutoff of 600 eV and exact projectors (9 holes, in r²SCAN). Between our thin slabs of one compound, the distance of the substrate's own lines from each other varies by up to about 0.4 eV (0.7 in SrTiO₃). No shift of a surface species from a free molecule was checked against measurements, and such a one also has the error of the face's vacuum level. The lines are for this coverage, and include the field of the species in the other cells. In three PBEsol tests outside metals, a quarter of the coverage moved a line by 0.14 to 0.37 eV, or 14 to 27% of the species' change to the vacuum level. A line also depends on its structure: bonds 0.02 Å shorter moved one molecule's Hf 4f by 0.22 eV.", "substrate": {"about": "Its own lines are of a hole on one atom near the clean slab's middle, which is only 4 Å under its outermost atoms, moved by their initial-state shifts to the mean of that element's atoms there.", "binding_energy_eV": {"Si 2p3/2": {"r²SCAN": 104.67, "HSE06": 104.68, "PBEsol": 104.55}, "N 1s": {"r²SCAN": 400.42, "HSE06": 400.44, "PBEsol": 400.55}}, "standard_deviation_of_those_atoms'_levels_in_r²SCAN_eV": {"Si": 0.05, "N": 0.1}, "electronic_permittivity_in_the_slab's_middle_in_r²SCAN": 4.1, "change_of_the_vacuum_level_from_the_clean_face's_in_r²SCAN_eV": 0.08}, "lines": [{"line": "Si 2p3/2", "atom": "Si1", "which_is": "Si in C6H18N3Si, bonded to 3 N, and to N of the surface", "atoms_like_it_with_itself": 1, "bond_lengths_ang": {"N": [1.73, 1.73, 1.73], "surface N": [1.72]}, "height_over_the_clean_face's_outermost_heavy_atom_ang": 1.8, "binding_energy_eV": {"r²SCAN": 105.25, "HSE06": 105.27, "PBEsol": 105.11}, "shifts": [{"from": "the substrate's own line", "eV": {"r²SCAN": 0.58, "HSE06": 0.59, "PBEsol": 0.56}, "initial-state_part_in_r²SCAN_eV": 0.18, "final-state_part_in_r²SCAN_eV": 0.4}, {"from": "free SiH(NMe2)3's Si bonded to H and 3 N", "eV": {"r²SCAN": -0.91, "HSE06": -0.94, "PBEsol": -0.97}, "initial-state_part_in_r²SCAN_eV": 0.04, "final-state_part_in_r²SCAN_eV": -0.95}], "in_r²SCAN": {"bader_charge_without_and_with_the_hole_e": [3.08, 3.07], "species'_gain_of_bader_electrons_with_the_hole": 0.3, "correction_for_the_hole's_images_already_included_eV": 2.43}}, {"line": "N 1s", "atom": "N2", "which_is": "N in C6H18N3Si, bonded to 2 C and Si", "atoms_like_it_with_itself": 3, "bond_lengths_ang": {"C": [1.45, 1.45], "Si": [1.73]}, "height_over_the_clean_face's_outermost_heavy_atom_ang": 2.6, "binding_energy_eV": {"r²SCAN": 402.55, "HSE06": 402.57, "PBEsol": 402.67}, "shifts": [{"from": "the substrate's own line", "eV": {"r²SCAN": 2.13, "HSE06": 2.13, "PBEsol": 2.12}, "initial-state_part_in_r²SCAN_eV": 1.32, "final-state_part_in_r²SCAN_eV": 0.81}, {"from": "free SiH(NMe2)3's N bonded to 2 C and Si", "eV": {"r²SCAN": -1.2, "HSE06": -1.22, "PBEsol": -1.24}, "initial-state_part_in_r²SCAN_eV": -0.32, "final-state_part_in_r²SCAN_eV": -0.88}], "in_r²SCAN": {"bader_charge_without_and_with_the_hole_e": [-1.54, -1.32], "species'_gain_of_bader_electrons_with_the_hole": 0.11, "range_of_the_like_atoms'_initial-state_shifts_from_this_one_eV": [-0.06, 0.19], "correction_for_the_hole's_images_already_included_eV": 2.51}}, {"line": "C 1s", "atom": "C3", "which_is": "C in C6H18N3Si, bonded to 3 H and N", "atoms_like_it_with_itself": 6, "bond_lengths_ang": {"H": [1.09, 1.1, 1.1], "N": [1.45]}, "height_over_the_clean_face's_outermost_heavy_atom_ang": 3.7, "binding_energy_eV": {"r²SCAN": 290.04, "HSE06": 290.04, "PBEsol": 289.99}, "shifts": [{"from": "free SiH(NMe2)3's C bonded to 3 H and N", "eV": {"r²SCAN": -1.09, "HSE06": -1.1, "PBEsol": -1.12}, "initial-state_part_in_r²SCAN_eV": -0.28, "final-state_part_in_r²SCAN_eV": -0.81}], "in_r²SCAN": {"bader_charge_without_and_with_the_hole_e": [0.38, -0.74], "species'_gain_of_bader_electrons_with_the_hole": 0.09, "range_of_the_like_atoms'_initial-state_shifts_from_this_one_eV": [-0.24, 0.19], "correction_for_the_hole's_images_already_included_eV": 2.61}}, {"line": "N 1s", "atom": "N4", "which_is": "surface N bonded to H and Si, and to Si of the species", "atoms_like_it_with_itself": 1, "bond_lengths_ang": {"H": [1.03], "Si": [1.74], "species Si": [1.72]}, "hydrogen_bonds": ["accepted from N, 2.36 Å from the H", "donated to N, 1.98 Å from the H"], "height_over_the_clean_face's_outermost_heavy_atom_ang": 0.1, "binding_energy_eV": {"r²SCAN": 401.24, "HSE06": 401.25, "PBEsol": 401.32}, "shifts": [{"from": "the substrate's own line", "eV": {"r²SCAN": 0.82, "HSE06": 0.81, "PBEsol": 0.77}, "initial-state_part_in_r²SCAN_eV": 0.47, "final-state_part_in_r²SCAN_eV": 0.35}], "in_r²SCAN": {"bader_charge_without_and_with_the_hole_e": [-2.01, -1.59], "correction_for_the_hole's_images_already_included_eV": 2.23}}], "agreement_of_the_functionals": {"shifts_whose_sign_they_agree_on": 6, "shifts_whose_sign_they_disagree_on": 0, "their_mean_span": "0.04 eV, or 3% of the shifts' mean size"}, "clean_face's_top_atoms'_binding_energies_in_r²SCAN_eV": ["N bonded to 2 H and Si, 0.0 Å deep: 402.16", "Si bonded to 4 N, 1.4 Å deep: 104.83", "N bonded to H and 2 Si, 1.5 Å deep: 400.95", "N bonded to 3 Si, 1.2 Å deep: 400.59", "Si bonded to 4 N, 2.9 Å deep: 104.71", "N bonded to 3 Si, 2.9 Å deep: 400.64"], "structure": {"about": "In Å, with z along the outward normal. The atoms with lines are numbered, and the rest of the species and the slab's nearest atoms follow.", "cell_ang": [[13.158, 0.0, 0.0], [-6.579, 11.395, 0.0], [0.0, 0.0, 24.0]], "atoms": ["Si1 0.00 0.00 0.00", "N2 -1.53 -0.25 0.77", "C3 1.01 -1.66 1.95", "N4 -0.11 -0.21 -1.71", "C -2.26 -1.45 0.43", "C -1.85 0.21 2.11", "H -1.96 -2.31 1.06", "H -2.10 -1.72 -0.61", "H -3.34 -1.31 0.59", "H -1.10 0.91 2.48", "H -1.89 -0.63 2.82", "H -2.83 0.71 2.14", "C -0.29 2.66 0.86", "N 0.57 1.54 0.57", "C 1.85 1.66 1.24", "H -1.32 2.44 0.58", "H 0.04 3.58 0.34", "H -0.29 2.90 1.94", "H 2.33 2.63 1.01", "H 2.54 0.88 0.92", "H 1.75 1.61 2.33", "N 1.06 -1.25 0.56", "C 2.35 -1.54 -0.02", "H 1.72 -1.11 2.58", "H 1.26 -2.72 2.03", "H 0.01 -1.52 2.36", "H 2.58 -2.61 0.09", "H 2.36 -1.31 -1.08", "H 3.17 -0.99 0.46", "H -0.20 -1.21 -1.93", "Si -0.60 0.66 -3.13", "H -1.55 3.46 -0.96", "H 1.75 2.94 -0.96", "H -2.73 -3.41 -1.70", "H 2.03 0.28 -2.58", "H -4.88 -0.69 -0.96", "H -3.45 -0.15 -1.64", "H 3.18 -4.06 -1.66", "H 1.75 -4.55 -0.95", "H 3.95 -2.26 -2.59", "H 5.11 -0.47 -0.94", "H 3.97 0.53 -1.64", "N 2.21 -4.26 -1.80", "N 4.62 -0.23 -1.79", "H 0.85 -2.78 -2.62", "H -1.54 -4.30 -0.94", "N -2.02 -4.12 -1.81", "N -2.04 3.57 -1.83", "N -4.42 -0.38 -1.81", "N 0.05 2.25 -3.02", "N -2.29 0.87 -3.26", "N 0.05 -2.65 -3.25", "N 2.18 3.36 -1.78"]}, "run_times": ["the ground state of a slab in VASP, in PBEsol and then r²SCAN and then HSE06, with its answer to a field (186 atoms): 1,635 s on 16 vCPUs (AMD EPYC).", "a core hole of a slab in VASP, in PBEsol and then r²SCAN and then HSE06, 4 runs (186 atoms): 962 to 1,019 s each on 16 vCPUs (AMD EPYC, Intel Xeon)."]}